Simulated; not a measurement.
{"formula": "K3PaSn2Te6", "space_group": "C2/m", "property": "orbital make-up of the electronic states", "method": {"name": "r²SCAN+rVV10, with Löwdin's projections of the states", "program": "our DFT code", "known_error": "In our tests on 61 crystals, our DFT code and VASP agreed within 0.05 eV on a centre and 1 point on a share nine times in ten, but another choice of orbitals often changes a share by 10 to 60% of itself, and typically moves a centre by 0.1 eV, or by 0.3 for an early metal's d and 0.7 for a metal's p."}, "notes": ["Our DFT code projects the states on free atoms' orbitals, made orthogonal by Löwdin's method, and our own script averages over energy, so counts and shares are approximate.", "A shell's centre is the mean energy of the middle 80% of its filled states, over all its element's atoms, and its marks are the means around their 10% and 90% points. Its count includes its share of the bonds, so a formally empty shell has one too.", "Energies are from the valence-band top, and states are counted down to −12 eV, or −17 for K 3p, Pa 6d, Sn 5s, Sn 5p, Te 5s and Te 5p. A shell may have gaps between its marks, so its centre is a mean and needn't be a level. Weight in a distant band can pull a mark far out, and the centre too.", "In reality the 5f states of Pa are much changed by spin–orbit coupling and by correlation, which are left out, so their figures are only a rough guide.", "The shares of the highest filled and the lowest empty state are means over any states that are degenerate with them. Those within 0.3 eV can differ, since a flatter band nearby can outweigh that state.", "The rest of the states lies in shells that aren't named, such as most elements' outer s, or in no orbital, as between the atoms. Most metals' empty p shells aren't projected on, so their neighbours' counts and shares take in part of that weight.", "The d shell of Pa is wide enough to take in part of the neighbours' states, so its weight in the filled states can be too high.", "These states are calculated without spin–orbit coupling, which would split Sn 5p and Te 5p.", "The remaining notes are on the crystal's structure and ground state.", "Few compounds of Pa have been made, so a missing competing phase is likelier than usual.", "Without spin–orbit coupling, a narrow gap in r²SCAN+rVV10 of a compound of Sb, Te, Hg or Tl can be too wide as well as too narrow.", "With spin–orbit coupling a gap in r²SCAN+rVV10 is usually too narrow, so it needn't be nearer the real one than the gap without."], "values": {"filled_shells": {"K 3p": {"electrons_per_atom": 6.0, "centre_eV": -14.12, "lower_mark_eV": -14.2, "upper_mark_eV": -14.1}, "Pa 6d": {"electrons_per_atom": 2.9, "centre_eV": null, "lower_mark_eV": null, "upper_mark_eV": -0.8}, "Pa 5f": {"electrons_per_atom": 1.7, "centre_eV": -1.07, "lower_mark_eV": -2.4, "upper_mark_eV": -0.2}, "Sn 5s": {"electrons_per_atom": 1.9, "centre_eV": -5.49, "lower_mark_eV": -8.6, "upper_mark_eV": -0.4}, "Sn 5p": {"electrons_per_atom": 1.8, "centre_eV": null, "lower_mark_eV": null, "upper_mark_eV": -1.7}, "Te 5s": {"electrons_per_atom": 1.7, "centre_eV": -10.49, "lower_mark_eV": -11.0, "upper_mark_eV": -8.9}, "Te 5p": {"electrons_per_atom": 4.6, "centre_eV": -1.93, "lower_mark_eV": -3.7, "upper_mark_eV": -0.8}}, "shares_within_0.3_eV_of_the_valence_band_top_percent": {"Te 5p": 53, "Sn 5s": 21, "Pa 5f": 18, "Pa 6d": 4, "Sn 5p": 1, "the rest": 2}, "shares_within_0.3_eV_of_the_conduction_band_bottom_percent": {"Pa 5f": 92, "Te 5p": 4, "Sn 5p": 2, "the rest": 1}, "shares_of_the_highest_filled_state_percent": {"Te 5p": 56, "Sn 5s": 21, "Pa 5f": 21, "the rest": 3}, "shares_of_the_lowest_empty_state_percent": {"Pa 5f": 97, "Sn 5p": 1, "the rest": 1}}, "structure": {"cell": {"a": 7.943, "b": 13.75, "c": 8.351, "beta": 108.44}, "sites": [["K", "2a", 0, 0, 0], ["K", "4g", 0, 0.3265, 0], ["Pa", "2d", 0, 0.5, 0.5], ["Sn", "4h", 0, 0.1653, 0.5], ["Te", "4i", 0.2532, 0, 0.711], ["Te", "8j", 0.2283, 0.3409, 0.7086]], "relaxed_in": "r²SCAN+rVV10", "starting_structure": "a calculated one from the Alexandria database"}, "ground_state": {"method": "r²SCAN+rVV10", "program": "our DFT code", "energy_above_hull_meV_per_atom": 0, "magnetic_order": "none"}, "notes_on_the_results": {"notes": ["Part of Pa 6d lies far down, among the s bands, which pull its lower mark down to −10.5 eV, and can pull its centre too, which comes out at −3.23 eV, so neither is given as a value.", "Part of Sn 5p lies far down, among the s bands, which pull its lower mark down to −9.9 eV, and can pull its centre too, which comes out at −3.46 eV, so neither is given as a value.", "The highest energy at which K 3p holds most of the states is −14.06 eV, and the next band begins 2.55 eV above that."]}, "run_times": {"this_property": ["Our DFT code, r²SCAN+rVV10 single point with density of states (12 atoms, 100 k-points, 567-point k-mesh for the density of states): 91 s on 16 vCPUs (Intel Xeon)."]}}